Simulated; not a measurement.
{"material": "amorphous SiO₂/largely crystalline HfO₂ with an oxide layer of Y", "family": "dipole layers between amorphous silica and largely crystalline hafnia", "design": {"dopant": "Y", "codopant": null, "share": 50}, "added_cations_1e14_per_cm2": {"Y": 7.26}, "method": "Learned potentials made this structure. NEP89 quenched the two films, and PET-MAD relaxed them, and then, with every mass set to 25 u, melted the middle of the stack at 5000 K, held it at 3200 K for 4.5 ps, cooled it to 1400 K in 9 ps and then to 100 K, and relaxed it. r²SCAN at 500 eV (PAW, Γ point, dipole correction) then relaxed it for up to 12 steps, towards 0.12 eV/Å. Atoms tagged 0 stayed where the potentials put them, and those tagged 2 moved as one body. The undoped stacks' and crystalline oxides' values were calculated beforehand in the DFT code, with the same PAW files. A threshold shift is the vacuum step of a blank, which is the same stack with a layer of HfO₂, less this stack's.", "check_against_measurements": "This method missed its check: for six elements, differences between mean shifts were 0.32 V off, where 0.25 was allowed and predicting no change gives 0.44. That supports a large change's direction, and not its size. The other quantities are unchecked. Measured with Y alone, in other stacks: −0.14 V for 0.1 nm of its oxide, and −0.22 V for 0.7 nm (Zheng et al., IEEE Transactions on Electron Devices, 2022).", "limits": "There is no silicon channel, gate metal or fixed charge, and the layer was put at the interface by hand. The potentials have no explicit long-range electrostatics. PET-MAD's energies favour large dipoles more than r²SCAN's do, so it probably exaggerates differences between layers. The slab's free faces can set its gap. The melt's height is fixed by an assumed volume for each oxide, which the added thickness mostly repeats.", "note": "This is one small glass. Its step scatters from glass to glass by 0.6 to 1.2 V, depending on the layer, so only the mean of many is a prediction. A state's shares are as the DFT code divides it among the atoms, and another division would give other shares.", "zero_of_the_shifts": "The blank only adds HfO₂ to HfO₂, which should shift nothing, yet its vacuum step lies 0.26 ± 0.05 V from that of the stack with no layer, for an unknown cause. So the zero of these shifts is unsure by about that much, and those from the blank were mostly more negative than the measured ones.", "threshold_shift_of_all_cells_V": {"mean": -0.468, "standard_error": 0.07, "cells": 128, "mean_from_the_stack_with_no_layer": -0.203}, "r2SCAN": {"vacuum_step_hafnia_less_silica_eV": -1.573, "slab_gap_eV": 4.122, "highest_filled_state_shares": {"Si": 0.01, "O": 0.94, "Hf": 0.03, "Y": 0.01}, "lowest_empty_state_shares": {"Si": 0.0, "O": 0.41, "Hf": 0.56, "Y": 0.02}, "threshold_shift_V": -0.731, "largest_force_left_eV_per_angstrom": 0.117, "dopants": {"Y": {"effective_coordination_number": 5.46, "oxygen_bond_angstrom": 2.26, "share_of_its_oxygens_on_Si": 0.53, "share_of_its_oxygens_on_Hf": 0.62}}, "Si_O_Si_bridges": 39, "oxygens_on_one_Si": 18, "O_O_bonds": 0}, "structure_from_the_learned_potentials": {"cell_angstrom": [10.5, 10.5, 29.0], "elements": "Si O Si Si Si O O Si O O Si O O O O O Si O Si O O O O Si O Si Si O O O O Si O O O Si Si Si O O O Si Si Si Si O Si O O O O O O Si O O Si O O O O O O O O O Si O O Si O O Hf Hf O O O O Hf O Hf O O O O O O O Hf O O O O Hf Hf O O O Hf Hf O O Hf Hf O O O Hf O O O O O O O Hf Hf O Hf O O O O O O O O Hf O Hf O Hf Hf O O Hf O Hf O Hf O Hf Hf O Y O Y Y O O O O O Y O Y O O O O O Y Y Y", "tags": "00010100000110000111010101100011010000111011011010101100001101001110101121222121112211121121222212212221221122112221221111221112121121122122111111111111111111111111", "positions_angstrom": [[4.517, 4.554, 6.084], [3.075, 4.313, 6.777], [4.161, 9.939, 6.101], [6.508, 9.55, 11.699], [8.043, 7.101, 6.166], [3.217, 10.008, 12.555], [4.951, 3.144, 5.427], [3.866, 0.668, 8.582], [1.1, 3.578, 8.444], [8.564, 9.489, 8.532], [5.426, 1.963, 6.444], [10.312, 10.335, 10.522], [1.412, 3.841, 11.697], [9.339, 2.092, 8.172], [1.422, 2.11, 6.336], [8.844, 5.83, 5.57], [1.598, 0.598, 6.917], [1.108, 1.655, 13.2], [4.051, 0.634, 11.754], [7.629, 10.126, 10.755], [9.036, 8.365, 6.228], [6.156, 6.03, 12.524], [6.899, 2.22, 7.01], [8.498, 8.92, 13.946], [2.257, 0.732, 8.396], [5.276, 6.636, 11.227], [9.013, 9.525, 10.098], [7.51, 6.721, 7.664], [4.508, 1.939, 7.798], [8.569, 0.456, 6.275], [0.922, 7.935, 12.139], [9.984, 7.324, 11.917], [5.689, 4.797, 7.191], [4.514, 5.296, 14.691], [2.621, 10.382, 5.882], [6.006, 6.187, 7.963], [9.541, 4.578, 6.286], [8.461, 1.982, 6.791], [3.771, 6.372, 11.806], [5.677, 6.177, 9.654], [9.104, 7.998, 10.731], [9.264, 9.726, 7.065], [6.051, 5.709, 14.174], [2.605, 8.297, 16.212], [1.624, 3.633, 6.891], [3.47, 2.114, 12.064], [10.305, 4.138, 11.679], [5.227, 0.574, 5.629], [5.578, 8.287, 11.255], [0.638, 4.596, 6.026], [2.546, 3.78, 13.971], [5.017, 7.252, 7.242], [5.67, 0.052, 15.341], [4.435, 0.587, 16.277], [9.304, 4.631, 7.919], [4.519, 5.859, 5.093], [5.155, 7.275, 5.616], [0.322, 10.137, 7.11], [7.049, 9.045, 13.161], [5.576, 0.28, 12.242], [6.736, 7.377, 5.232], [1.048, 5.96, 14.309], [4.384, 8.617, 5.194], [4.37, 9.854, 7.74], [10.009, 5.73, 11.728], [9.674, 3.518, 10.344], [2.154, 2.8, 12.754], [8.979, 3.137, 5.769], [5.378, 1.196, 17.51], [10.008, 3.449, 8.804], [4.167, 0.521, 10.14], [9.508, 3.593, 12.944], [3.741, 2.977, 22.387], [2.095, 7.426, 19.47], [8.984, 1.566, 21.902], [3.743, 1.605, 23.861], [1.994, 4.095, 22.085], [3.593, 2.828, 20.22], [0.242, 2.981, 22.382], [6.26, 9.054, 17.604], [5.55, 9.28, 19.472], [0.844, 5.727, 19.537], [5.49, 1.567, 21.901], [3.739, 6.865, 23.832], [3.188, 7.64, 14.792], [0.034, 8.092, 20.266], [8.98, 9.797, 17.671], [1.996, 9.352, 22.073], [5.486, 1.969, 19.529], [1.102, 8.807, 16.11], [7.242, 4.426, 23.906], [7.42, 5.468, 20.359], [3.738, 4.423, 23.907], [0.245, 8.235, 22.353], [5.49, 5.573, 23.471], [8.99, 4.092, 22.09], [7.191, 2.765, 20.348], [3.747, 9.661, 23.891], [8.994, 0.311, 23.479], [0.438, 10.293, 17.318], [5.489, 4.093, 22.095], [0.244, 4.426, 23.9], [7.244, 8.232, 22.357], [2.8, 5.846, 13.596], [0.241, 6.865, 23.825], [5.487, 6.82, 21.879], [5.455, 3.898, 18.586], [9.245, 5.949, 19.758], [5.499, 9.35, 22.076], [1.994, 6.825, 21.875], [0.199, 0.917, 15.742], [6.176, 7.143, 15.038], [7.239, 1.607, 23.863], [0.246, 9.663, 23.891], [0.243, 1.606, 23.852], [8.894, 9.251, 19.629], [3.746, 8.233, 22.355], [7.239, 6.866, 23.834], [7.312, 0.342, 16.879], [6.97, 0.262, 19.523], [10.107, 0.412, 19.659], [2.393, 4.095, 17.523], [8.986, 6.822, 21.876], [7.248, 9.662, 23.896], [9.953, 3.544, 15.612], [3.863, 8.169, 20.213], [9.128, 4.176, 18.766], [1.993, 5.573, 23.464], [8.697, 7.393, 18.529], [7.239, 2.979, 22.388], [3.46, 5.619, 19.519], [7.395, 7.429, 16.853], [8.991, 5.573, 23.466], [0.469, 2.944, 20.267], [8.227, 1.866, 17.93], [5.496, 0.311, 23.48], [1.997, 1.569, 21.9], [9.05, 2.271, 19.677], [8.994, 9.35, 22.074], [1.997, 0.311, 23.477], [8.542, 5.939, 16.338], [2.061, 4.089, 19.468], [5.613, 5.528, 19.83], [4.262, 0.306, 19.725], [1.577, 2.636, 16.03], [7.153, 8.338, 20.321], [8.102, 3.71, 16.72], [2.061, 0.638, 19.881], [1.548, 1.424, 17.951], [9.102, 7.485, 13.37], [9.473, 10.089, 13.439], [7.144, 4.636, 14.614], [2.841, 7.18, 17.405], [9.412, 1.767, 14.202], [8.113, 8.949, 15.507], [0.967, 10.065, 12.311], [5.873, 6.457, 18.057], [1.723, 9.265, 18.708], [7.722, 1.7, 15.49], [3.652, 9.588, 16.387], [3.462, 1.654, 15.671], [4.892, 8.971, 14.162], [4.128, 5.328, 17.084], [9.513, 5.369, 14.425]]}, "structure_after_r2SCAN": {"cell_angstrom": [10.5, 10.5, 29.0], "elements": "Si O Si Si Si O O Si O O Si O O O O O Si O Si O O O O Si O Si Si O O O O Si O O O Si Si Si O O O Si Si Si Si O Si O O O O O O Si O O Si O O O O O O O O O Si O O Si O O Hf Hf O O O O Hf O Hf O O O O O O O Hf O O O O Hf Hf O O O Hf Hf O O Hf Hf O O O Hf O O O O O O O Hf Hf O Hf O O O O O O O O Hf O Hf O Hf Hf O O Hf O Hf O Hf O Hf Hf O Y O Y Y O O O O O Y O Y O O O O O Y Y Y", "tags": "00010100000110000111010101100011010000111011011010101100001101001110101121222121112211121121222212212221221122112221221111221112121121122122111111111111111111111111", "positions_angstrom": [[4.517, 4.554, 6.084], [3.075, 4.313, 6.777], [4.161, 9.939, 6.101], [6.64, 9.693, 11.575], [8.043, 7.101, 6.166], [3.36, 10.172, 12.578], [4.951, 3.144, 5.427], [3.866, 0.668, 8.582], [1.1, 3.578, 8.444], [8.564, 9.489, 8.532], [5.426, 1.963, 6.444], [10.421, 10.478, 10.386], [1.581, 4.028, 11.516], [9.339, 2.092, 8.172], [1.422, 2.11, 6.336], [8.844, 5.83, 5.57], [1.598, 0.598, 6.917], [1.252, 1.821, 12.946], [4.182, 0.76, 11.72], [7.748, 10.36, 10.679], [9.036, 8.365, 6.228], [6.286, 6.196, 12.417], [6.899, 2.22, 7.01], [8.682, 9.049, 13.766], [2.257, 0.732, 8.396], [5.39, 6.786, 11.143], [9.102, 9.676, 10.046], [7.51, 6.721, 7.664], [4.508, 1.939, 7.798], [8.569, 0.456, 6.275], [1.076, 8.085, 11.945], [10.139, 7.456, 11.784], [5.689, 4.797, 7.191], [4.679, 5.397, 14.545], [2.621, 10.382, 5.882], [6.006, 6.187, 7.963], [9.541, 4.578, 6.286], [8.461, 1.982, 6.791], [3.884, 6.565, 11.705], [5.733, 6.215, 9.623], [9.166, 8.171, 10.704], [9.264, 9.726, 7.065], [6.208, 5.831, 14.046], [2.816, 8.446, 16.009], [1.624, 3.633, 6.891], [3.65, 2.278, 11.921], [10.467, 4.309, 11.553], [5.227, 0.574, 5.629], [5.712, 8.434, 11.117], [0.638, 4.596, 6.026], [2.683, 3.915, 13.804], [5.017, 7.252, 7.242], [5.902, 0.197, 15.095], [4.675, 0.742, 16.024], [9.304, 4.631, 7.919], [4.519, 5.859, 5.093], [5.155, 7.275, 5.616], [0.322, 10.137, 7.11], [7.232, 9.139, 12.993], [5.712, 0.405, 12.159], [6.736, 7.377, 5.232], [1.217, 6.138, 14.144], [4.384, 8.617, 5.194], [4.37, 9.854, 7.74], [10.168, 5.888, 11.457], [9.734, 3.536, 10.35], [2.31, 2.967, 12.559], [8.979, 3.137, 5.769], [5.616, 1.361, 17.252], [10.008, 3.449, 8.804], [4.2, 0.513, 10.123], [9.735, 3.828, 12.875], [4.035, 3.146, 22.117], [2.355, 7.593, 19.227], [9.278, 1.736, 21.631], [4.037, 1.774, 23.591], [2.288, 4.264, 21.814], [3.895, 3.002, 19.954], [0.536, 3.15, 22.112], [6.487, 9.228, 17.373], [5.806, 9.429, 19.248], [1.114, 5.878, 19.294], [5.784, 1.736, 21.631], [4.033, 7.034, 23.562], [3.38, 7.748, 14.612], [0.324, 8.269, 19.997], [9.231, 9.95, 17.424], [2.29, 9.521, 21.803], [5.78, 2.131, 19.259], [1.328, 8.984, 15.89], [7.536, 4.595, 23.635], [7.707, 5.607, 20.134], [4.032, 4.592, 23.637], [0.539, 8.404, 22.083], [5.784, 5.742, 23.201], [9.284, 4.261, 21.82], [7.482, 2.921, 20.088], [4.042, 9.83, 23.621], [9.288, 0.48, 23.209], [0.686, 10.487, 17.102], [5.784, 4.262, 21.825], [0.538, 4.595, 23.63], [7.538, 8.401, 22.087], [2.964, 5.982, 13.455], [0.535, 7.034, 23.555], [5.781, 6.989, 21.609], [5.779, 4.077, 18.315], [9.52, 6.097, 19.504], [5.793, 9.519, 21.806], [2.288, 6.994, 21.605], [0.443, 1.085, 15.521], [6.338, 7.25, 14.924], [7.533, 1.776, 23.592], [0.54, 9.832, 23.621], [0.538, 1.775, 23.582], [9.159, 9.411, 19.374], [4.04, 8.402, 22.084], [7.533, 7.035, 23.563], [7.553, 0.476, 16.646], [7.23, 0.4, 19.28], [10.383, 0.572, 19.358], [2.676, 4.269, 17.282], [9.28, 6.991, 21.606], [7.542, 9.831, 23.626], [10.141, 3.677, 15.486], [4.133, 8.325, 19.959], [9.396, 4.324, 18.529], [2.287, 5.742, 23.194], [8.967, 7.554, 18.296], [7.533, 3.148, 22.118], [3.739, 5.763, 19.293], [7.608, 7.587, 16.679], [9.285, 5.742, 23.196], [0.766, 3.098, 20.01], [8.453, 1.997, 17.713], [5.791, 0.48, 23.21], [2.292, 1.738, 21.629], [9.338, 2.434, 19.417], [9.288, 9.519, 21.804], [2.291, 0.48, 23.207], [8.685, 6.044, 16.205], [2.341, 4.252, 19.219], [5.893, 5.706, 19.638], [4.546, 0.475, 19.468], [1.805, 2.825, 15.82], [7.43, 8.486, 20.064], [8.238, 3.832, 16.537], [2.36, 0.808, 19.621], [1.803, 1.613, 17.72], [9.302, 7.598, 13.257], [9.648, 10.227, 13.271], [7.306, 4.76, 14.467], [3.057, 7.331, 17.197], [9.627, 1.944, 14.024], [8.298, 9.077, 15.321], [1.129, 10.201, 12.146], [6.098, 6.683, 17.902], [2.017, 9.443, 18.453], [7.931, 1.843, 15.269], [3.909, 9.71, 16.122], [3.661, 1.773, 15.432], [5.081, 9.069, 14.014], [4.412, 5.495, 16.899], [9.713, 5.524, 14.352]]}, "run_times": ["melt and quench of 2 cells with the learned potential PET-MAD, 64 runs (164 atoms): 2,638 to 8,267 s each on 4 vCPUs (AMD EPYC, Intel Xeon).", "r²SCAN relaxation, 128 runs (164 atoms): 107 to 719 s each on 16 vCPUs (AMD EPYC, Intel Xeon).", "HSE06 single point, 4 runs (164 atoms): 399 to 619 s each on 16 vCPUs (AMD EPYC, Intel Xeon)."]}